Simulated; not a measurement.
{"series": "Be on In in InAs", "what_changes": "the dopant's concentration, and with it the shape of its ordered array", "about": "These values are gathered from the members' own records, and the series may have further members that aren't given here. A pair of members is compared in the methods that have both. The methods disagree on it if two put it in opposite orders, each by more than any stated margin, and it's otherwise too close to tell if one is within that margin. Signs are counted likewise. A percentage is null where the mean size is within the margin. Agreement between methods doesn't show that they're right.", "quantities": [{"quantity": "free electrons for each dopant, with holes negative", "methods_and_checks": ["Plane-wave PAW calculations in VASP 6.6.1 (our patched build) of ordered supercells with the undoped lattice, on r²SCAN's structures (with rVV10 in a layered host), with no spin–orbit coupling. Our own script unfolds their bands onto the host's."], "members": [{"member": "1.56% of the In sites (2.8×10²⁰ cm⁻³)", "r²SCAN": -1.0, "TASK": -1.0, "LAK": -1.0}, {"member": "3.12% of the In sites (5.6×10²⁰ cm⁻³)", "HSE06": -1.0, "r²SCAN": -1.0, "TASK": -1.0, "LAK": -1.0}, {"member": "3.7% of the In sites (6.6×10²⁰ cm⁻³)", "HSE06": -1.0, "r²SCAN": -1.0, "TASK": -1.0, "LAK": -1.0}, {"member": "6.25% of the In sites (1.1×10²¹ cm⁻³)", "HSE06": -1.0, "r²SCAN": -1.0, "TASK": -1.0, "LAK": -1.0}], "agreement": {"margin": 0.15, "all methods": {"on_each_member's_sign": {"agree": 4, "disagree": 0}, "on_each_pair's_order": {"agree": 0, "disagree": 0, "too_close_to_tell": 6}}, "TASK against r²SCAN": {"on_each_member's_sign": {"agree": 4, "disagree": 0}, "on_each_pair's_order": {"agree": 0, "disagree": 0, "too_close_to_tell": 6}, "mean_difference": 0.0, "mean_absolute_difference_as_percent_of_the_mean_size": 0.0, "mean_absolute_difference_in_changes_between_members_as_percent_of_their_mean_size": null}, "LAK against r²SCAN": {"on_each_member's_sign": {"agree": 4, "disagree": 0}, "on_each_pair's_order": {"agree": 0, "disagree": 0, "too_close_to_tell": 6}, "mean_difference": 0.0, "mean_absolute_difference_as_percent_of_the_mean_size": 0.0, "mean_absolute_difference_in_changes_between_members_as_percent_of_their_mean_size": null}, "HSE06 against r²SCAN": {"on_each_member's_sign": {"agree": 3, "disagree": 0}, "on_each_pair's_order": {"agree": 0, "disagree": 0, "too_close_to_tell": 3}, "mean_difference": 0.0, "mean_absolute_difference_as_percent_of_the_mean_size": 0.0, "mean_absolute_difference_in_changes_between_members_as_percent_of_their_mean_size": null}}}, {"quantity": "the change in the gap between the host's band edges, at the undoped lattice, in eV", "methods_and_checks": ["Plane-wave PAW calculations in VASP 6.6.1 (our patched build) of ordered supercells with the undoped lattice, on r²SCAN's structures (with rVV10 in a layered host), with no spin–orbit coupling. Our own script unfolds their bands onto the host's. None of these functionals has the carriers' dynamical screening, which narrows a real doped crystal's gap, and only the hybrid has part of their exchange. The gap's narrowing by carriers missed our check: for Si in β-Ga₂O₃ and Zn in GaAs, HSE06 gave only about 12% of that inferred from measurements, and the meta-GGAs about 5%. For 11 isovalent dopants in tetrahedral hosts and In₂O₃, HSE06's change of gap, with the lattice free, always had the measured sign, and a median error of 0.02 eV, or 18% (15 to 34% in the meta-GGAs). It missed our check on the differences between one host's dopants. The array's shape matters. For 147 dopants in two shapes of cell, scaled to one concentration, r²SCAN's change of gap differed by a median of 0.012 eV (28% of it), and for one in ten by over 0.04 eV, or more than its own size. The edges are the host's own, at Γ and at Γ, and each is the mean of any states that the dopant splits, at one k-point of the cell. Its own states, a split-off one or another valley may lie further into the gap."], "members": [{"member": "1.56% of the In sites (2.8×10²⁰ cm⁻³)", "r²SCAN": 0.019, "TASK": 0.016, "LAK": 0.007}, {"member": "3.12% of the In sites (5.6×10²⁰ cm⁻³)", "HSE06": 0.015, "r²SCAN": 0.039, "TASK": 0.034, "LAK": 0.016}, {"member": "3.7% of the In sites (6.6×10²⁰ cm⁻³)", "HSE06": 0.018, "r²SCAN": 0.048, "TASK": 0.044, "LAK": 0.023}, {"member": "6.25% of the In sites (1.1×10²¹ cm⁻³)", "HSE06": 0.032, "r²SCAN": 0.072, "TASK": 0.065, "LAK": 0.03}], "agreement": {"margin": 0.01, "all methods": {"on_each_member's_sign": {"agree": 3, "disagree": 0, "too_close_to_tell": 1}, "on_each_pair's_order": {"agree": 3, "disagree": 0, "too_close_to_tell": 3}}, "TASK against r²SCAN": {"on_each_member's_sign": {"agree": 4, "disagree": 0}, "on_each_pair's_order": {"agree": 5, "disagree": 0, "too_close_to_tell": 1}, "mean_difference": -0.00475, "mean_absolute_difference_as_percent_of_the_mean_size": 10.7, "mean_absolute_difference_in_changes_between_members_as_percent_of_their_mean_size": 7.7}, "LAK against r²SCAN": {"on_each_member's_sign": {"agree": 3, "disagree": 0, "too_close_to_tell": 1}, "on_each_pair's_order": {"agree": 3, "disagree": 0, "too_close_to_tell": 3}, "mean_difference": -0.0255, "mean_absolute_difference_as_percent_of_the_mean_size": 57.3, "mean_absolute_difference_in_changes_between_members_as_percent_of_their_mean_size": 54.8}, "HSE06 against r²SCAN": {"on_each_member's_sign": {"agree": 3, "disagree": 0}, "on_each_pair's_order": {"agree": 2, "disagree": 0, "too_close_to_tell": 1}, "mean_difference": -0.0313, "mean_absolute_difference_as_percent_of_the_mean_size": 59.1, "mean_absolute_difference_in_changes_between_members_as_percent_of_their_mean_size": 48.5}}}, {"quantity": "the change in the gap once the lattice is free, in eV", "methods_and_checks": ["Plane-wave PAW calculations in VASP 6.6.1 (our patched build) of ordered supercells with the undoped lattice, on r²SCAN's structures (with rVV10 in a layered host), with no spin–orbit coupling. Our own script unfolds their bands onto the host's. None of these functionals has the carriers' dynamical screening, which narrows a real doped crystal's gap, and only the hybrid has part of their exchange. The gap's narrowing by carriers missed our check: for Si in β-Ga₂O₃ and Zn in GaAs, HSE06 gave only about 12% of that inferred from measurements, and the meta-GGAs about 5%. For 11 isovalent dopants in tetrahedral hosts and In₂O₃, HSE06's change of gap, with the lattice free, always had the measured sign, and a median error of 0.02 eV, or 18% (15 to 34% in the meta-GGAs). It missed our check on the differences between one host's dopants. The array's shape matters. For 147 dopants in two shapes of cell, scaled to one concentration, r²SCAN's change of gap differed by a median of 0.012 eV (28% of it), and for one in ten by over 0.04 eV, or more than its own size. The edges are the host's own, at Γ and at Γ, and each is the mean of any states that the dopant splits, at one k-point of the cell. Its own states, a split-off one or another valley may lie further into the gap. To that is added the undoped host's change of gap, in r²SCAN, under the strain that would free the doped cell."], "members": [{"member": "1.56% of the In sites (2.8×10²⁰ cm⁻³)", "r²SCAN": 0.06, "TASK": 0.057, "LAK": 0.048}, {"member": "3.12% of the In sites (5.6×10²⁰ cm⁻³)", "HSE06": 0.097, "r²SCAN": 0.121, "TASK": 0.115, "LAK": 0.097}, {"member": "3.7% of the In sites (6.6×10²⁰ cm⁻³)", "HSE06": 0.112, "r²SCAN": 0.143, "TASK": 0.139, "LAK": 0.118}, {"member": "6.25% of the In sites (1.1×10²¹ cm⁻³)", "HSE06": 0.193, "r²SCAN": 0.233, "TASK": 0.226, "LAK": 0.191}], "agreement": {"margin": 0.01, "all methods": {"on_each_member's_sign": {"agree": 4, "disagree": 0}, "on_each_pair's_order": {"agree": 6, "disagree": 0}}, "TASK against r²SCAN": {"on_each_member's_sign": {"agree": 4, "disagree": 0}, "on_each_pair's_order": {"agree": 6, "disagree": 0}, "mean_difference": -0.005, "mean_absolute_difference_as_percent_of_the_mean_size": 3.6, "mean_absolute_difference_in_changes_between_members_as_percent_of_their_mean_size": 2.6}, "LAK against r²SCAN": {"on_each_member's_sign": {"agree": 4, "disagree": 0}, "on_each_pair's_order": {"agree": 6, "disagree": 0}, "mean_difference": -0.0257, "mean_absolute_difference_as_percent_of_the_mean_size": 18.5, "mean_absolute_difference_in_changes_between_members_as_percent_of_their_mean_size": 16.8}, "HSE06 against r²SCAN": {"on_each_member's_sign": {"agree": 3, "disagree": 0}, "on_each_pair's_order": {"agree": 3, "disagree": 0}, "mean_difference": -0.0317, "mean_absolute_difference_as_percent_of_the_mean_size": 19.1, "mean_absolute_difference_in_changes_between_members_as_percent_of_their_mean_size": 14.3}}}, {"quantity": "the Fermi level's depth into the valence band, in eV", "methods_and_checks": ["Plane-wave PAW calculations in VASP 6.6.1 (our patched build) of ordered supercells with the undoped lattice, on r²SCAN's structures (with rVV10 in a layered host), with no spin–orbit coupling. Our own script unfolds their bands onto the host's. The rise of the absorption edge, or of the Fermi level over the valence edge, missed our check: for 10 donors in oxides and GaN, HSE06's was always above the measured one, by a median of 0.24 eV, or 82%, and the meta-GGAs' by 0.23 to 0.29 eV. It had the right order in 39 of the 41 pairs of one lab's samples that differ by over 0.05 eV. Between two shapes of cell, for 120 donors and acceptors in r²SCAN, the dopant's effect on the Fermi level differed by a median of 0.006 eV (2% of its depth), and for one in ten by over 0.04 eV (9%). Its effect on the mass differed by under 4% of the mass for nine in ten."], "members": [{"member": "1.56% of the In sites (2.8×10²⁰ cm⁻³)", "r²SCAN": 0.112, "TASK": 0.116, "LAK": 0.108}, {"member": "3.12% of the In sites (5.6×10²⁰ cm⁻³)", "HSE06": 0.186, "r²SCAN": 0.174, "TASK": 0.18, "LAK": 0.169}, {"member": "3.7% of the In sites (6.6×10²⁰ cm⁻³)", "HSE06": 0.207, "r²SCAN": 0.191, "TASK": 0.198, "LAK": 0.186}, {"member": "6.25% of the In sites (1.1×10²¹ cm⁻³)", "HSE06": 0.288, "r²SCAN": 0.27, "TASK": 0.28, "LAK": 0.263}], "agreement": {"margin": 0.03, "all methods": {"on_each_member's_sign": {"agree": 4, "disagree": 0}, "on_each_pair's_order": {"agree": 5, "disagree": 0, "too_close_to_tell": 1}}, "TASK against r²SCAN": {"on_each_member's_sign": {"agree": 4, "disagree": 0}, "on_each_pair's_order": {"agree": 5, "disagree": 0, "too_close_to_tell": 1}, "mean_difference": 0.00675, "mean_absolute_difference_as_percent_of_the_mean_size": 3.6, "mean_absolute_difference_in_changes_between_members_as_percent_of_their_mean_size": 3.9}, "LAK against r²SCAN": {"on_each_member's_sign": {"agree": 4, "disagree": 0}, "on_each_pair's_order": {"agree": 5, "disagree": 0, "too_close_to_tell": 1}, "mean_difference": -0.00525, "mean_absolute_difference_as_percent_of_the_mean_size": 2.8, "mean_absolute_difference_in_changes_between_members_as_percent_of_their_mean_size": 1.8}, "HSE06 against r²SCAN": {"on_each_member's_sign": {"agree": 3, "disagree": 0}, "on_each_pair's_order": {"agree": 2, "disagree": 0, "too_close_to_tell": 1}, "mean_difference": 0.0153, "mean_absolute_difference_as_percent_of_the_mean_size": 7.2, "mean_absolute_difference_in_changes_between_members_as_percent_of_their_mean_size": 6.2}}}, {"quantity": "the holes' optical mass, in free electron masses", "methods_and_checks": ["Plane-wave PAW calculations in VASP 6.6.1 (our patched build) of ordered supercells with the undoped lattice, on r²SCAN's structures (with rVV10 in a layered host), with no spin–orbit coupling. Our own script unfolds their bands onto the host's. The masses missed our check against measured plasma energies: for 10 pairs of host and dopant, HSE06's median error was 32%, and the meta-GGAs' 19 to 34%. In HSE06, Mo in In₂O₃ got no mass, and counts as a miss. P in Ge was within 1%, Sn in In₂O₃ about 10% too light, C in GaAs 45% too heavy, and Nb in SrTiO₃ 65% too light. Two labs' masses for Al in ZnO themselves differ by a factor of 1.8. Between two shapes of cell, for 120 donors and acceptors in r²SCAN, the dopant's effect on the Fermi level differed by a median of 0.006 eV (2% of its depth), and for one in ten by over 0.04 eV (9%). Its effect on the mass differed by under 4% of the mass for nine in ten."], "members": [{"member": "1.56% of the In sites (2.8×10²⁰ cm⁻³)", "r²SCAN": 0.464, "TASK": 0.448, "LAK": 0.478}, {"member": "3.12% of the In sites (5.6×10²⁰ cm⁻³)", "HSE06": 0.45, "r²SCAN": 0.477, "TASK": 0.464, "LAK": 0.494}, {"member": "3.7% of the In sites (6.6×10²⁰ cm⁻³)", "HSE06": 0.456, "r²SCAN": 0.483, "TASK": 0.469, "LAK": 0.498}, {"member": "6.25% of the In sites (1.1×10²¹ cm⁻³)", "HSE06": 0.484, "r²SCAN": 0.511, "TASK": 0.497, "LAK": 0.527}], "agreement": {"margin": 0.04, "all methods": {"on_each_member's_sign": {"agree": 4, "disagree": 0}, "on_each_pair's_order": {"agree": 1, "disagree": 0, "too_close_to_tell": 5}}, "TASK against r²SCAN": {"on_each_member's_sign": {"agree": 4, "disagree": 0}, "on_each_pair's_order": {"agree": 1, "disagree": 0, "too_close_to_tell": 5}, "mean_difference": -0.0142, "mean_absolute_difference_as_percent_of_the_mean_size": 2.9, "mean_absolute_difference_in_changes_between_members_as_percent_of_their_mean_size": null}, "LAK against r²SCAN": {"on_each_member's_sign": {"agree": 4, "disagree": 0}, "on_each_pair's_order": {"agree": 1, "disagree": 0, "too_close_to_tell": 5}, "mean_difference": 0.0155, "mean_absolute_difference_as_percent_of_the_mean_size": 3.2, "mean_absolute_difference_in_changes_between_members_as_percent_of_their_mean_size": null}, "HSE06 against r²SCAN": {"on_each_member's_sign": {"agree": 3, "disagree": 0}, "on_each_pair's_order": {"agree": 0, "disagree": 0, "too_close_to_tell": 3}, "mean_difference": -0.027, "mean_absolute_difference_as_percent_of_the_mean_size": 5.5, "mean_absolute_difference_in_changes_between_members_as_percent_of_their_mean_size": null}}}, {"quantity": "the holes' optical mass over that of the undoped host's rigid bands with as many, less one, in %", "methods_and_checks": ["Plane-wave PAW calculations in VASP 6.6.1 (our patched build) of ordered supercells with the undoped lattice, on r²SCAN's structures (with rVV10 in a layered host), with no spin–orbit coupling. Our own script unfolds their bands onto the host's. Between two shapes of cell, for 120 donors and acceptors in r²SCAN, the dopant's effect on the Fermi level differed by a median of 0.006 eV (2% of its depth), and for one in ten by over 0.04 eV (9%). Its effect on the mass differed by under 4% of the mass for nine in ten."], "members": [{"member": "1.56% of the In sites (2.8×10²⁰ cm⁻³)", "r²SCAN": 2.0, "TASK": 2.0, "LAK": 2.0}, {"member": "3.12% of the In sites (5.6×10²⁰ cm⁻³)", "HSE06": 2.0, "r²SCAN": 3.0, "TASK": 3.0, "LAK": 3.0}, {"member": "3.7% of the In sites (6.6×10²⁰ cm⁻³)", "HSE06": 2.0, "r²SCAN": 3.0, "TASK": 3.0, "LAK": 3.0}, {"member": "6.25% of the In sites (1.1×10²¹ cm⁻³)", "HSE06": 3.0, "r²SCAN": 4.0, "TASK": 4.0, "LAK": 3.0}], "agreement": {"margin": 8.0, "all methods": {"on_each_member's_sign": {"agree": 0, "disagree": 0, "too_close_to_tell": 4}, "on_each_pair's_order": {"agree": 0, "disagree": 0, "too_close_to_tell": 6}}, "TASK against r²SCAN": {"on_each_member's_sign": {"agree": 0, "disagree": 0, "too_close_to_tell": 4}, "on_each_pair's_order": {"agree": 0, "disagree": 0, "too_close_to_tell": 6}, "mean_difference": 0.0, "mean_absolute_difference_as_percent_of_the_mean_size": null, "mean_absolute_difference_in_changes_between_members_as_percent_of_their_mean_size": null}, "LAK against r²SCAN": {"on_each_member's_sign": {"agree": 0, "disagree": 0, "too_close_to_tell": 4}, "on_each_pair's_order": {"agree": 0, "disagree": 0, "too_close_to_tell": 6}, "mean_difference": -0.25, "mean_absolute_difference_as_percent_of_the_mean_size": null, "mean_absolute_difference_in_changes_between_members_as_percent_of_their_mean_size": null}, "HSE06 against r²SCAN": {"on_each_member's_sign": {"agree": 0, "disagree": 0, "too_close_to_tell": 3}, "on_each_pair's_order": {"agree": 0, "disagree": 0, "too_close_to_tell": 3}, "mean_difference": -1.0, "mean_absolute_difference_as_percent_of_the_mean_size": null, "mean_absolute_difference_in_changes_between_members_as_percent_of_their_mean_size": null}}}, {"quantity": "the rise of the vertical absorption edge with holes, at the undoped lattice, in eV", "methods_and_checks": ["Plane-wave PAW calculations in VASP 6.6.1 (our patched build) of ordered supercells with the undoped lattice, on r²SCAN's structures (with rVV10 in a layered host), with no spin–orbit coupling. Our own script unfolds their bands onto the host's. None of these functionals has the carriers' dynamical screening, which narrows a real doped crystal's gap, and only the hybrid has part of their exchange. The rise of the absorption edge, or of the Fermi level over the valence edge, missed our check: for 10 donors in oxides and GaN, HSE06's was always above the measured one, by a median of 0.24 eV, or 82%, and the meta-GGAs' by 0.23 to 0.29 eV. It had the right order in 39 of the 41 pairs of one lab's samples that differ by over 0.05 eV."], "members": [{"member": "1.56% of the In sites (2.8×10²⁰ cm⁻³)", "r²SCAN": 0.24, "TASK": 0.236, "LAK": 0.214}, {"member": "3.12% of the In sites (5.6×10²⁰ cm⁻³)", "HSE06": 0.375, "r²SCAN": 0.385, "TASK": 0.377, "LAK": 0.34}, {"member": "3.7% of the In sites (6.6×10²⁰ cm⁻³)", "HSE06": 0.417, "r²SCAN": 0.43, "TASK": 0.424, "LAK": 0.383}, {"member": "6.25% of the In sites (1.1×10²¹ cm⁻³)", "HSE06": 0.585, "r²SCAN": 0.604, "TASK": 0.595, "LAK": 0.532}], "agreement": {"margin": 0.03, "all methods": {"on_each_member's_sign": {"agree": 4, "disagree": 0}, "on_each_pair's_order": {"agree": 6, "disagree": 0}}, "TASK against r²SCAN": {"on_each_member's_sign": {"agree": 4, "disagree": 0}, "on_each_pair's_order": {"agree": 6, "disagree": 0}, "mean_difference": -0.00675, "mean_absolute_difference_as_percent_of_the_mean_size": 1.6, "mean_absolute_difference_in_changes_between_members_as_percent_of_their_mean_size": 1.5}, "LAK against r²SCAN": {"on_each_member's_sign": {"agree": 4, "disagree": 0}, "on_each_pair's_order": {"agree": 6, "disagree": 0}, "mean_difference": -0.0475, "mean_absolute_difference_as_percent_of_the_mean_size": 11.5, "mean_absolute_difference_in_changes_between_members_as_percent_of_their_mean_size": 12.3}, "HSE06 against r²SCAN": {"on_each_member's_sign": {"agree": 3, "disagree": 0}, "on_each_pair's_order": {"agree": 3, "disagree": 0}, "mean_difference": -0.014, "mean_absolute_difference_as_percent_of_the_mean_size": 3.0, "mean_absolute_difference_in_changes_between_members_as_percent_of_their_mean_size": 4.1}}}, {"quantity": "the lattice's mean linear strain over the dopants' density, in Å³", "methods_and_checks": ["r²SCAN in VASP 6.6.1 (our patched build): the stress of an ordered supercell, relaxed at the undoped lattice, over the host's stiffness. Against measured lattices, for 17 dopants in Si, Ge, diamond, GaAs, GaSb and two oxides, the median error in the strain over the dopants' density was 0.25 Å³, or 9%, with every sign right, which passed our check. In those oxides, Nb's in SrTiO₃ was 1% too large, and Sn's in In₂O₃ 37% too small. It has no layered host."], "members": [{"member": "1.56% of the In sites (2.8×10²⁰ cm⁻³)", "r²SCAN": -9.07}, {"member": "3.12% of the In sites (5.6×10²⁰ cm⁻³)", "r²SCAN": -8.93}, {"member": "3.7% of the In sites (6.6×10²⁰ cm⁻³)", "r²SCAN": -8.72}, {"member": "6.25% of the In sites (1.1×10²¹ cm⁻³)", "r²SCAN": -8.8}]}]}